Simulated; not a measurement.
{"formula": "BiZn2VO6", "space_group": "P-1", "property": "large polarons", "method": {"name": "r²SCAN, by Fröhlich's model and Feynman's solution of it, from the band masses, the Born charges and the vibrations at Γ", "program": "dft", "known_error": "In our tests on six simple semiconductors and halides, the electrons' coupling lay within 20% of the value that follows from measurements in five (listed by Devreese, arXiv:cond-mat/0004497) and was half of it in CuCl (whose measured phonon we took from memory), and holes, edges of d or f bands and compounds of Pb, Bi or Po weren't tested."}, "notes": ["Spin–orbit coupling is left out. Where an edge is made of the levels of Bi, other than s levels, it can change that carrier's mass severalfold, and the other values change with the mass.", "Masses are in electron masses, at the polar phonons' energy from each band edge, and α is the Fröhlich coupling. The model leaves out short-range forces, which can trap a carrier whatever its α.", "Here k is in the reciprocal vectors of the cell that is given."], "caution": "Some of these results are doubtful; see the notes after them.", "structure": {"cell": {"a": 5.725, "b": 6.863, "c": 6.897, "alpha": 80.32, "beta": 79.11, "gamma": 80.56}, "sites": [["Bi", "2i", 0.2157, 0.2963, 0.2147], ["Zn", "2i", 0.2762, 0.9082, 0.5885], ["Zn", "2i", 0.2792, 0.3876, 0.6719], ["V", "2i", 0.2284, 0.8052, 0.1148], ["O", "2i", 0.009, 0.3131, 0.8941], ["O", "2i", 0.135, 0.6605, 0.6209], ["O", "2i", 0.1393, 0.9848, 0.279], ["O", "2i", 0.3373, 0.9058, 0.8823], ["O", "2i", 0.3581, 0.1904, 0.494], ["O", "2i", 0.4448, 0.6222, 0.1944]], "relaxed_in": "r²SCAN", "starting_structure": "a calculated one from the Materials Project"}, "values": {"electron_frohlich_coupling": null, "electron_polaron_binding_meV": null, "electron_polaron_mass_m_e": null, "hole_frohlich_coupling": 4.83, "hole_polaron_binding_meV": 259, "hole_polaron_mass_m_e": 15, "mean_longitudinal_polar_phonon_meV": 50}, "ground_state": {"method": "r²SCAN", "program": "dft", "energy_above_hull_meV_per_atom": 3, "magnetic_order": "none"}, "notes_on_the_results": {"notes": ["ε∞ is 4.60 and ε₀ is 14.8, and 1/ε∞ − 1/ε₀, as a mean over directions, is 0.149. The longitudinal polar modes that screen most lie between 22 and 111 meV. One mean stands for them only roughly.", "Electrons, at the zone-boundary point k = (0, 0.5, 0.5): the conductivity mass is 4.2, and α uses ⟨√m⟩² = 5.6. Summed over the polar modes, α is 6.25, and with a mean phonon of 49 meV the length √(ħ/2mω) is 3.7 Å. The polaron is bound by 348 meV, and its mass is 61. With the band's anisotropy, the coupling adds to the polaron's mass, to first order, as α = 8.50 would in a round band. By direction and band, the masses run from about 1.9 to 39 or more, so one mass stands for them only roughly. The polaron's binding and mass are unsure, since so strongly coupled a carrier may well trap itself and hop, which a large polaron's model doesn't describe. Many carriers would lie further from the edge than the band was followed, so the conductivity mass and the polaron's mass are rough. None of these numbers for the electrons counts as a value, since in r²SCAN another valley at a point near k = (0.39, 0, 0), or a flat stretch of the band, lies within 0.05 eV of their edge, and the model leaves that out.", "Holes, at a point near k = (−0.12, 0.35, 0.45): the conductivity mass is 4.0, and α uses ⟨√m⟩² = 3.5. Summed over the polar modes, α is 4.83, and with a mean phonon of 50 meV the length √(ħ/2mω) is 4.7 Å. The polaron is bound by 259 meV, and its mass is 15. So heavy a carrier, with so short a length, may really be a small polaron, which this model doesn't describe.", "Each band within 0.12 eV of an edge is calculated out to 0.4 Å⁻¹ from it, and interpolated smoothly between the calculated directions. The conductivity mass is from the carriers' mean squared speed in those bands, by Boltzmann's weights. Their kT is set to two fifths of the phonons' energy, so that a parabolic band's current would be carried at that energy.", "For the coupling and the range of masses, a band is taken as a parabola in each direction, which understates α and the polaron's mass where it flattens further out. Where it doesn't reach the phonons' energy, the parabola is fitted where it comes nearest to that, and is rough. In the coupling, a split-off band counts by its Boltzmann factor at 300 K, or is left out if it's over 0.04 eV away and flat in some direction. A polaron's mass is the conductivity mass times the factor that Feynman's whole solution gives for the ellipsoid that best fits its band.", "The remaining notes are on the crystal's structure and ground state.", "Without spin–orbit coupling, a wide gap in r²SCAN of an oxide of Bi is typically within about 10% of the measured edge of absorption."]}, "run_times": {"this_property": ["r²SCAN DFPT Γ-point phonons, permittivity and Born charges with their ground state (20 atoms, 36 k-points, 36-point k-mesh for the density and further k-points of its own for the field's response): 37 s on 16 vCPUs (AMD EPYC).", "r²SCAN single point with band energies, 5 runs (20 atoms, 36 k-points): from 6 s (bands at 45 k-points) to 26 s (bands at 392 k-points) on 16 vCPUs, summing to 67 s.", "Together these used 28 vCPU-minutes."]}}